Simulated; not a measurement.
{"formula": "EuAl2", "space_group": "Fd-3m", "property": "magnetic moments under pressure", "method": {"name": "r²SCAN, from cells of slightly less and more volume with the shape and atoms relaxed, at 0 K", "program": "dft", "known_error": "In our tests of r²SCAN on three strongly magnetic metals, the net moment's fall with pressure was within 12% of the measured one in two of them, but three times too small in YFe₂, and in 29 crystals whose d ln m/d ln V was 1 or more, another meta-GGA found no magnetic order in half, and typically differed by a factor of two in the rest."}, "notes": ["The remaining notes are on the crystal's structure and ground state.", "r²SCAN puts Eu's filled 4f levels too high, which narrows the gap of a compound of divalent Eu or closes it, and its volume can be 5% too small.", "r²SCAN can choose the wrong magnetic order in a metal."], "caution": "The crystal's structure or ground state is in some doubt; see the notes after the results.", "values": {"log_moment_slope_with_log_volume": 0.05, "hydrostatic_bulk_modulus_GPa": 60.5}, "structure": {"origin_choice": 2, "cell": {"a": 8.042}, "sites": [["Eu", "8a", 0.125, 0.125, 0.125], ["Al", "16d", 0.5, 0.5, 0.5]], "relaxed_in": "r²SCAN", "starting_structure": "a calculated one from the Materials Project"}, "ground_state": {"method": "r²SCAN", "program": "dft", "energy_above_hull_meV_per_atom": 0, "magnetic_order": "antiferromagnetic"}, "notes_on_the_results": {"notes": ["With 2% less and more volume (steps of 0.02 in ln V), and the shape and atoms relaxed, in the same magnetic order, the pressure changes by +1.26 and −1.16 GPa, which is a bulk modulus of 60.5 GPa.", "The integral of the spin density's size, which is 2.43 μB per atom, changes by −0.11% when squeezed and by +0.11% when stretched, so d ln m/d ln V is 0.05.", "The remaining notes are on the crystal's structure and ground state.", "Learned potentials relaxed some other structures of this formula and put them higher, and DFT didn't calculate them, so one may still be lower."]}, "run_times": {"this_property": ["r²SCAN relaxation in a fixed cell, 6 runs (12 atoms, 360 k-points, spin-polarised): from 18 s (1 step) to 69 s (3 steps) on 16 vCPUs, summing to 3.2 min."]}}